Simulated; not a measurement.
{"formula": "Mg6ZnIn", "space_group": "P4/mmm", "property": "orbital make-up of the electronic states", "method": {"name": "r²SCAN, with Löwdin's projections of the states", "program": "our DFT code", "known_error": "In our tests on 61 crystals, our DFT code and VASP agreed within 0.05 eV on a centre and 1 point on a share nine times in ten, but another choice of orbitals often changes a share by 10 to 60% of itself, and typically moves a centre by 0.1 eV, or by 0.3 for an early metal's d and 0.7 for a metal's p."}, "notes": ["Our DFT code projects the states on free atoms' orbitals, made orthogonal by Löwdin's method, and our own script averages over energy, so counts and shares are approximate.", "A shell's centre is the mean energy of the middle 80% of its filled states, over all its element's atoms, and its marks are the means around their 10% and 90% points. Its count includes its share of the bonds, so a formally empty shell has one too.", "In our tests against measurement (in arXiv:1505.05245 and arXiv:2007.11150), r²SCAN put the d states of Zn and Cd 1.6 to 3.2 eV too high.", "Energies are from the Fermi level, and states are counted down to −17 eV. A shell may have gaps between its marks, so its centre is a mean and needn't be a level. Weight in a distant band can pull a mark far out, and the centre too.", "Densities of states are of both spins, and are converged to about 5%, except beside narrow peaks and in dips. Those at the Fermi level are averaged over about 0.1 eV, so beside a steep edge they take in its tail.", "These states are calculated without spin–orbit coupling, which would split In 5p."], "caution": "Some of these results are doubtful; see the notes after them.", "structure": {"cell": {"a": 4.383, "c": 8.746}, "sites": [["Mg", "1a", 0, 0, 0], ["Mg", "1b", 0, 0, 0.5], ["Mg", "4i", 0, 0.5, 0.2393], ["Zn", "1c", 0.5, 0.5, 0], ["In", "1d", 0.5, 0.5, 0.5]], "relaxed_in": "r²SCAN", "starting_structure": "a calculated one from the Alexandria database"}, "values": {"filled_shells": {"Zn 3d": {"electrons_per_atom": 10.0, "centre_eV": -7.39, "lower_mark_eV": -7.4, "upper_mark_eV": -7.3}, "In 5s": {"electrons_per_atom": 1.7, "centre_eV": -5.62, "lower_mark_eV": -7.8, "upper_mark_eV": -2.0}, "In 5p": {"electrons_per_atom": 3.6, "centre_eV": -2.53, "lower_mark_eV": -5.3, "upper_mark_eV": -0.5}}, "states_at_the_fermi_level_per_eV_per_atom": 0.38, "mean_states_per_eV_per_atom_in_ranges_from_the_fermi_level": {"−1.5 to 0 eV": 0.36, "−0.3 to 0 eV": 0.39, "0 to 0.3 eV": 0.37, "0 to 1.5 eV": 0.38}, "shares_at_the_fermi_level_percent": {"In 5p": 20, "In 5s": 2, "the rest": 78}, "states_at_the_fermi_level_per_eV_per_atom_of_its_element": {"Zn 3d": 0.006, "In 5s": 0.056, "In 5p": 0.6}}, "ground_state": {"method": "r²SCAN", "program": "our DFT code", "energy_above_hull_meV_per_atom": 34, "magnetic_order": "none"}, "notes_on_the_results": {"notes": ["Within 1.5 eV of the Fermi level the density of states, per eV and atom and averaged over about 0.1 eV, is highest (0.41) at +0.65 eV. Within 1.5 eV of the Fermi level it is lowest (0.30) at −1.45 eV.", "The rest of the states lies in shells that aren't named, such as most elements' outer s, or in no orbital, as between the atoms. At the Fermi level it is so large that the named shells are a poor description. Most metals' empty p shells aren't projected on, so their neighbours' counts and shares take in part of that weight."]}, "run_times": {"this_property": ["Our DFT code, r²SCAN single point with density of states (8 atoms, 256 k-points, 1,800-point k-mesh for the density of states): 12 s on 16 vCPUs (Intel Xeon)."]}}